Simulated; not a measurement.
{"formula": "BaSrPt4Sn2", "space_group": "P-6m2", "property": "orbital make-up of the electronic states", "method": {"name": "r²SCAN, with Löwdin's projections of the states", "program": "our DFT code", "known_error": "In our tests on 61 crystals, our DFT code and VASP agreed within 0.05 eV on a centre and 1 point on a share nine times in ten, but another choice of orbitals often changes a share by 10 to 60% of itself, and typically moves a centre by 0.1 eV, or by 0.3 for an early metal's d and 0.7 for a metal's p."}, "notes": ["Our DFT code projects the states on free atoms' orbitals, made orthogonal by Löwdin's method, and our own script averages over energy, so counts and shares are approximate.", "A shell's centre is the mean energy of the middle 80% of its filled states, over all its element's atoms, and its marks are the means around their 10% and 90% points. Its count includes its share of the bonds, so a formally empty shell has one too.", "Energies are from the Fermi level, and states are counted down to −12 eV, or −17 for Ba 5p, Sn 5s and Sn 5p. A shell may have gaps between its marks, so its centre is a mean and needn't be a level. Weight in a distant band can pull a mark far out, and the centre too.", "Densities of states are of both spins, and are converged to about 5%, except beside narrow peaks and in dips. Those at the Fermi level are averaged over about 0.1 eV, so beside a steep edge they take in its tail.", "The rest of the states lies in shells that aren't named, such as most elements' outer s, or in no orbital, as between the atoms. Most metals' empty p shells aren't projected on, so their neighbours' counts and shares take in part of that weight.", "The empty d shells of Ba and Sr are projected on for the shares, and not for the counts.", "The d shells of Ba and Sr are wide enough to take in part of the neighbours' states, so their weight at the Fermi level can be too high.", "These states are calculated without spin–orbit coupling, which would split Ba 5p, Pt 5d and Sn 5p."], "structure": {"cell": {"a": 4.593, "c": 10.91}, "sites": [["Ba", "1a", 0, 0, 0], ["Sr", "1d", "1/3", "2/3", 0.5], ["Pt", "2g", 0, 0, 0.3062], ["Pt", "2h", "1/3", "2/3", 0.2117], ["Sn", "2i", "2/3", "1/3", 0.2586]], "relaxed_in": "r²SCAN", "starting_structure": "a calculated one from the Open Quantum Materials Database"}, "values": {"filled_shells": {"Ba 5p": {"electrons_per_atom": 6.0, "centre_eV": -13.63, "lower_mark_eV": -13.8, "upper_mark_eV": -13.3}, "Pt 5d": {"electrons_per_atom": 9.2, "centre_eV": -3.08, "lower_mark_eV": -5.0, "upper_mark_eV": -1.7}, "Sn 5s": {"electrons_per_atom": 1.5, "centre_eV": -8.16, "lower_mark_eV": -9.6, "upper_mark_eV": -2.4}, "Sn 5p": {"electrons_per_atom": 3.0, "centre_eV": -3.5, "lower_mark_eV": -6.1, "upper_mark_eV": -0.5}}, "states_at_the_fermi_level_per_eV_per_atom": 0.44, "mean_states_per_eV_per_atom_in_ranges_from_the_fermi_level": {"−1.5 to 0 eV": 0.41, "−0.3 to 0 eV": 0.41, "0 to 0.3 eV": 0.45, "0 to 1.5 eV": 0.47}, "shares_at_the_fermi_level_percent": {"Sn 5p": 33, "Pt 5d": 30, "Ba 5d": 9, "Sr 4d": 7, "Sn 5s": 2, "the rest": 20}, "states_at_the_fermi_level_per_eV_per_atom_of_its_element": {"Ba 5d": 0.31, "Sr 4d": 0.24, "Pt 5d": 0.26, "Sn 5s": 0.041, "Sn 5p": 0.58}}, "ground_state": {"method": "r²SCAN", "program": "our DFT code", "energy_above_hull_meV_per_atom": 101, "magnetic_order": "none"}, "notes_on_the_results": {"notes": ["Within 1.5 eV of the Fermi level the density of states, per eV and atom and averaged over about 0.1 eV, is highest (0.69) at +1.45 eV. Within 1.5 eV of the Fermi level it is lowest (0.35) at −1.20 eV."]}, "run_times": {"this_property": ["Our DFT code, r²SCAN single point with density of states, 2 runs (8 atoms, 324 k-points, 1,734-point k-mesh for the density of states): 2.6 min each on 4 vCPUs (Intel Xeon).", "Of these, the runs added for the analysis of the shells (methods run: r²SCAN) used 10 vCPU-minutes.", "Of these, the runs added for the analysis of the Fermi level (methods run: r²SCAN) used 10 vCPU-minutes.", "A calculation may also rest on runs that weren't added for it."]}}